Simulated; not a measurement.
{"formula": "Ta2MoGa", "space_group": "P4/mmm", "property": "electric field gradients and quadrupole couplings", "method": {"name": "r²SCAN", "program": "dft", "known_error": "In our tests on 74 crystals, 83 quadrupole couplings of various elements lay typically 10% from the measured ones, and within 25% four times in five, though small ones can be far off."}, "notes": ["The gradients are for atoms at rest. Vzz is the tensor's principal value of largest size. A coupling is the size of eQVzz/h, for the isotope's tabulated quadrupole moment Q (Stone, IAEA, INDC(NDS)-0833, 2021).", "Spin–orbit coupling is left out, which can move the gradients at and beside Ta. In our tests it moved some heavy elements' by next to nothing, and Bi's in Bi₂Se₃ by over half."], "caution": "Some of these results are doubtful; see the notes after them.", "structure": {"cell": {"a": 3.34, "c": 5.923}, "sites": [["Ta", "2g", 0, 0, 0.2488], ["Mo", "1c", 0.5, 0.5, 0], ["Ga", "1d", 0.5, 0.5, 0.5]], "relaxed_in": "r²SCAN", "starting_structure": "a calculated one from the Alexandria database"}, "values": {"sites": {"Ta": {"Vzz_1e21_V_per_m2": -18.9, "asymmetry": 0.0, "isotope": "181Ta", "quadrupole_coupling_size_MHz": 1452, "highest_NQR_line_MHz": 311}, "Mo": {"Vzz_1e21_V_per_m2": 7.16, "asymmetry": 0.0, "isotope": "95Mo", "quadrupole_coupling_size_MHz": 3.81, "highest_NQR_line_MHz": 1.14}, "Ga": {"Vzz_1e21_V_per_m2": -1.56, "asymmetry": 0.0, "Vzz_axis": "along c (towards a neighbouring Mo)", "isotope": "69Ga", "quadrupole_coupling_size_MHz": 6.45, "highest_NQR_line_MHz": 3.22}}}, "ground_state": {"method": "r²SCAN", "program": "dft", "energy_above_hull_meV_per_atom": 92, "magnetic_order": "none"}, "notes_on_the_results": {"notes": ["By Löwdin's projections, Ga's p orbital along the axis of Vzz holds 0.92 electrons, and the two across it 0.84 each on average. These counts move charge from anions to cations, so they compare only between sites with like neighbours, and to about 0.03 electron. In our tests an imbalance of under 0.2 electron followed the gradient poorly.", "At Ta and Mo, a coarser mesh of k-points may change the gradient by up to a quarter, or by 0.04 × 10²¹ V/m² where it is small."]}, "run_times": {"this_property": ["r²SCAN single point with electric field gradients (4 atoms, 14,976 k-points): 24 s on 16 vCPUs (Intel Xeon).", "r²SCAN single point with electric field gradients (4 atoms, 5,780 k-points): 29 s on 4 vCPUs (Intel Xeon).", "r²SCAN single point (4 atoms, 3,150 k-points): 25 s on 4 vCPUs (Intel Xeon).", "Together these used 10 vCPU-minutes."]}}